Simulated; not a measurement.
{"formula": "PtBr2Cl6", "space_group": "C2/c", "property": "Bader charges", "method": {"name": "r²SCAN+rVV10, with Bader's analysis of the density", "program": "our DFT code", "known_error": "In our tests on over 100 crystals, our DFT code's and VASP's mean charges of an element differed by 0.01 e in the median, and by about 0.3 e at most, in perchlorates, where our DFT code's match a calculation with all the electrons."}, "notes": ["Sites are numbered by element in the order of the structure's list, and are given only where an element's atoms differ by 0.05 e or more.", "A Bader charge is not an oxidation state: in a salt it's usually smaller, and in an alloy it also counts how the atoms share the space.", "Our own script averages the atoms' charges, and gives any maximum of the density on a bond between two like atoms of a non-metal or metalloid to those atoms.", "The values leave out spin–orbit coupling."], "caution": "The crystal's structure or ground state is in some doubt; see the notes after the results.", "structure": {"cell": {"a": 12.524, "b": 11.74, "c": 6.531, "beta": 97.55}, "sites": [["Pt", "4e", 0, 0.07, 0.25], ["Br", "8f", 0.1398, 0.4992, 0.6626], ["Cl", "8f", 0.1012, 0.0697, 0.9681], ["Cl", "8f", 0.1087, 0.2067, 0.4164], ["Cl", "8f", 0.137, 0.3528, 0.9065]], "relaxed_in": "r²SCAN+rVV10", "starting_structure": "a calculated one from the Alexandria database"}, "values": {"mean_charges_e": {"Pt": 1.04, "Br": 0.2, "Cl": -0.24}, "charges_of_unlike_sites_e": {"Cl1": -0.23, "Cl2": -0.31, "Cl3": -0.18}, "mean_basin_volumes_Å3": {"Pt": 15.0, "Br": 29.6, "Cl": 27.2}}, "ground_state": {"method": "r²SCAN+rVV10", "program": "our DFT code", "energy_above_hull_meV_per_atom": 52, "magnetic_order": "none"}, "notes_on_the_results": {"notes": ["The remaining notes are on the crystal's structure and ground state.", "Started from a learned potential's guess instead, DFT relaxes the crystal into another form, with space group C2/c and 27.48 Å³ per atom, which is 6 meV per atom lower, and which the energy above the hull doesn't count.", "In our tests on compounds of Rh, Ir, Pd, Pt or Au with oxygen or a halogen, so narrow a gap in r²SCAN+rVV10 was typically 45 to 65% narrower than HSE06's, which may itself be too wide."]}, "run_times": {"this_property": ["Our DFT code, r²SCAN+rVV10 single point with Bader charges (18 atoms, 90 k-points): 19 s on 16 vCPUs (Intel Xeon)."]}}